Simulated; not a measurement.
{"formula": "LaAu3In4", "space_group": "P4/mmm", "property": "Mössbauer parameters", "of": {"nucleus": "197Au"}, "method": {"name": "r²SCAN", "program": "dft", "known_error": "Those of linear gold(I) were 11 to 38% too small, and those of square-planar gold(III) up to 1.9 mm/s off, most of all where the measured one is near zero."}, "notes": ["Spin–orbit coupling is left out, which can move the gradients at and beside Au and In. In our tests it moved some heavy elements' by next to nothing, and Bi's in Bi₂Se₃ by over half.", "The line was fitted to shifts from −1.47 to +2.45 mm/s, so one outside that range may be further off."], "caution": "Some of these results are doubtful; see the notes after them.", "values": {"sites": {"Au1": {"isomer_shift_mm_per_s": null, "quadrupole_splitting_mm_per_s": 0.53, "Vzz_1e21_V_per_m2": 5.01, "asymmetry": 0, "Vzz_axis": "along c"}, "Au2": {"isomer_shift_mm_per_s": null, "quadrupole_splitting_mm_per_s": -1.66, "Vzz_1e21_V_per_m2": -15.7, "asymmetry": 0, "Vzz_axis": "along c (towards a neighbouring Au)"}}}, "structure": {"cell": {"a": 4.527, "c": 9.305}, "sites": [["La", "1a", 0, 0, 0], ["Au", "1b", 0, 0, 0.5], ["Au", "2h", 0.5, 0.5, 0.1437], ["In", "4i", 0, 0.5, 0.3191]], "relaxed_in": "r²SCAN", "starting_structure": "a calculated one from the Alexandria database"}, "ground_state": {"method": "r²SCAN", "program": "dft", "energy_above_hull_meV_per_atom": 2, "magnetic_order": "none"}, "notes_on_the_results": {"notes": ["The parameters are for atoms at rest. Velocities are for the γ ray of 77.3 keV. The splitting has the sign of eQVzz, for the ground level's tabulated quadrupole moment Q of +547 mb (Stone, IAEA, INDC(NDS)-0833, 2021). A site's number counts its element's sites in the structure's order.", "At Au1 the isomer shift comes out as +3.84 mm/s.", "At Au1, a coarser mesh of k-points changes the quadrupole splitting by 0.05 mm/s.", "At Au2 the isomer shift comes out as +3.76 mm/s.", "By Löwdin's projections in the DFT code, Au1's d orbitals hold 9.59 electrons, and dxy + dx²−y² − (dxz + dyz)/2 − dz² is 0.00, with z along the axis of Vzz; Au2's d orbitals hold 9.62 electrons, and dxy + dx²−y² − (dxz + dyz)/2 − dz² is −0.01, with z along the axis of Vzz. These counts move charge from anions to cations, so they compare only between sites with like neighbours, and to about 0.03 electron. A positive imbalance makes Vzz more positive, but uneven p orbitals, which aren't counted, often outweigh it.", "The isomer shift is against a source in Pt, from the density at the nucleus by a straight line that is fitted to the measured shifts of 12 sites. It misses those by nearly a fifth of their range, so the shift isn't given as a value."]}, "run_times": {"this_property": ["r²SCAN single point with electric field gradients (8 atoms, 1,944 k-points): 1.9 min on 4 vCPUs (Intel Xeon).", "r²SCAN single point with electric field gradients on a coarser k-mesh as a check (8 atoms, 968 k-points): 50 s on 4 vCPUs (Intel Xeon).", "r²SCAN single point (8 atoms, 486 k-points): 26 s on 4 vCPUs (AMD EPYC).", "Together these used 13 vCPU-minutes."]}}